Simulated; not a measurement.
{"title": "A matched pair for the selective deposition of Ru: Ru(EtCp)₂, with SiMe₃(NMe₂) as the inhibitor, on Ru(0001) and on Si₂N₂O", "precursor": "Ru(EtCp)₂ [bis(ethylcyclopentadienyl)ruthenium]", "inhibitor": "SiMe₃(NMe₂) [(dimethylamino)trimethylsilane]", "co-reactant": "H₂ [hydrogen]", "series": ["Selective deposition: Ru(EtCp)₂ [bis(ethylcyclopentadienyl)ruthenium], after SiMe₃(NMe₂) [(dimethylamino)trimethylsilane], on two surfaces. The first is bare Ru(0001), and the second is each member in turn"], "method": "Plane-wave PAW DFT, on periodic slabs. Learned potentials quenched any glass and proposed the poses and paths, and r²SCAN+rVV10 refined the lowest, so it gives the structures, bond lengths and charges. The other functionals' energies are single points on those structures, with hybrids only where the slab has a gap. A lower pose or path may exist, and only a few sorts of first reaction were searched. On a layer those were up to three sorts at what is left of the surface, and one attack on the inhibitor.", "known_errors": "Such calculations failed our test of whether they predict a measured selectivity. A kinetic rule, which we fixed beforehand, turned their energies into a call of growth on one surface, on the other, or with no selectivity. It was right for 22 of 50 published cases (44%), where always saying “no selectivity” is right for 25. Of the 25 selective cases it got 6 and had 3 backwards, and it called 9 of the other 25 selective. Where all the functionals agreed it was right for 19 of 38. On 24 further cases it got 11, as does that same guess. This tests the slabs, the energies and that rule together, and says nothing of any one energy's accuracy. The simpler comparisons of rates that are given here weren't tested themselves, and neither they nor the methods' agreement should be read as a forecast of whether or where a film grows. Each surface is one small, ideal patch, which is taken to stay as it is. A rate is that of the most reactive site that was found, however scarce, so a face with few such sites can seem as reactive as one with many. Steps, grain boundaries, dirt, later reactions, the precursor's decomposition in the gas and the growth of nuclei are left out, so a ratio of first steps' rates isn't a film's selectivity. This method's transition states missed our check against measurements: r²SCAN+rVV10 put 18 of 19, mostly of small molecules on silicon and metals, lower against the gas than experiments do, and was off by 0.38 eV on average (76% of their mean size, or 3.7 decades in a rate at 250 °C), and rev-vdW-DF2 by 0.30 eV (59%). A second check judged r²SCAN+rVV10's mean errors by pass marks that we fixed beforehand. Its measurements are mostly of small molecules, and its desorptions mostly of weakly bound ones, near 200 K. The 55 free-energy barriers to desorption from metals were 22% off, mostly too high, which passes, but is no better than guessing one value for all (rev-vdW-DF2 was 30% off, mostly too low, and misses). Without Au and Ag r²SCAN+rVV10's error is 32%, which would miss. The 31 on bare oxides and graphite were 18% off, which passes (rev-vdW-DF2 was 29% off, and misses). The 20 prefactors of desorption were 1.5 decades off, mostly too high, which only just passes, but is no better than guessing one value for all. The 16 free-energy barriers to a first reaction on metals were 26% off, mostly too low, which misses (rev-vdW-DF2 was 26% off, mostly too low, and misses). The 14 free-energy barriers to a layer's decomposition on metals were 51% off, mostly too high, which misses, and is no better than guessing one value for all (rev-vdW-DF2 was 50% off, and misses). The worst was four times too high, in a perfect layer that left its fragments no free site, and 3 more layers gave no value. The 10 chances that a precursor reacts at a collision were 4.2 decades off, too high in 8, which misses, and is no better than guessing one value for all (rev-vdW-DF2 was 4.0 decades off, too high in 8, and misses). About half of those references are our estimates from the dose that saturates a face, whereas the calculation is for its best site. The 12 chances that H₂ or CH₄ reacts at a collision with a metal were 1.6 decades off, too high in 12, which passes (rev-vdW-DF2 was 1.0 decades off, too high in 10, and passes). The 43 full layers' densities were 27% off, which misses. On metals the outcome was right for 42 of 43 molecules that react on heating, and 18 of 27 that leave whole, which misses. Another 5 of its slowest cases hadn't ended. No rate was checked for a precursor of Mo, Ru or Hf, on a native oxide, or for any precursor on a layer. The Si₂N₂O slab isn't in its lowest form. The values here count from the slab as it was prepared, unless they say otherwise.", "definitions": "Energies are electronic ones, in eV, with no zero-point term. A binding energy, a top and a reaction energy count from the surface and the molecule apart, and are negative where they lie lower. A reaction's top is its highest saddle, or what stands in for one, and its products may lie higher still. Its barrier is that top above the whole molecule's bound state, as it's given. No barrier was searched between that state and the gas or a path's start, so the desorption barrier is taken as the binding's size. A reaction's values are those of the site where its path was followed, and its product may lie lower at another. A table of the fastest reaction's rates takes each method's own fastest at each temperature. But on a layer each reaction's way in from the gas was followed too, and gives the top where it's the harder step. A layer's loss counts from the intact layer, with any co-reactant apart. It's that of one of the better-held molecules, so a weaker one may go sooner, and the last ones later. A method that has no value for it is given r²SCAN+rVV10's in the fates. Those and the uptakes are a freshly dosed layer's, before any co-reactant. A star marks what is bound to the surface, and ·H a molecule or ligand that has taken up a hydrogen.", "rates": {"about": "Rates are by transition-state theory, from each named method's energies on r²SCAN+rVV10's structures, with a value for each temperature. The spread is the range of the methods' logarithms. rev-vdW-DF2 and optB88-vdW are close kin, so their agreement shows little. Gases are ideal, with their translation, rigid rotation, symmetry number and spin. Calculated vibrations are r²SCAN+rVV10's harmonic ones, of the whole molecule and of the surface's light atoms that it engages. A small imaginary one counts as real, and any under 50 cm⁻¹ is raised to that. Estimated vibrations come from a rule of ours, which turns a gas's rigid motions into soft vibrations and is fitted to calculated ones, so their prefactors are only typical ones. On 919 calculated states, most of them outside that fit, it misses the free energy's thermal part by 12% on average (about 13-fold in a rate at 280 °C), and by far more with bulky ligands, so it's shifted to match a like calculated state where there is one. For a bulky precursor that is bonded or reacting on an insulator's layer, that shift instead comes from fits of ours to how tightly its structure is held, made on about 4,000 calculated states. With each face left out in turn, they miss those states' thermal part by 5% on average (about threefold in a rate at 250 °C). They're less sure in the most crowded states, and at a top that is no saddle. On a conductor's layer the same fits are used, and are less sure, since they were made on insulators. They're corrected there by half of their mean miss on the clean face, for that precursor or else for others. Every site is taken to cover 0.2 nm², to match the calculated one, to ignore its neighbours and to trap each molecule that strikes it while it's empty. Desorption follows from that by detailed balance. “At once” marks a constant over kT/h, about 10¹³ s⁻¹, where this theory fails and no spread is given. A reaction's rate is how fast an unreacted site is converted for good, if that were its only reaction. A product can fall back until its by-product leaves, or until a further step uses it up, which is assumed to take a second. Only the time that a site spends unreacted is counted, so a rate can exceed that step's. A layer's group that leaves as a molecule counts as lost only once it's in the gas. An H atom that splits off an arriving molecule on a metal is assumed not to return. The rate includes the wait for a molecule, so it can't exceed the collisions, and methods that all reach that limit may still differ on the barrier. Tunnelling, other conformers and a weakly bound molecule's free gliding are left out, so the spread isn't the whole error. These are single steps on an ideal face, and not rates of growth.", "celsius": [150, 250, 350], "pressures_Pa": {"precursor": 10, "inhibitor": 100, "co-reactant": 100}}, "surfaces": {"Ru(0001)": {"is": "bare Ru(0001)", "work_function_eV": {"r²SCAN+rVV10": 5.15}}, "Si₂N₂O": {"is": "amorphous Si₂N₂O with 1.7 NH₂, 3.4 OH and 3.4 NH per nm²", "note": "This is one patch of 1.2 nm² of one glass, whose sites differ from each other and from other patches'. Its top has tetrahedra that share an edge, which may be unusually reactive.", "slab's_band_edges_from_the_vacuum_eV": {"r²SCAN+rVV10": {"highest_filled": -5.58, "lowest_empty": -1.13}, "HSE06-D3(BJ)": {"highest_filled": -6.24, "lowest_empty": -1.03}}}}, "precursor_on_the_clean_surfaces": {"Ru(0001)": {"cell": "1.01 nm², 64 atoms before the gas, 3×3 k-points and 510 eV", "doubts": ["Some of these results are doubtful; see the notes after them."], "whole_molecule": {"held_by": "3 bonds between its Ru and the face's Ru and 5 bonds between its C and the face's Ru", "shortest_distances_Å": {"its Ru to the face's Ru": 2.56, "its C to the face's Ru": 2.14}, "its_most_stretched_bond": "Ru–C, by 114%", "bader_charge_of_the_bound_molecule_e": -0.38, "binding_energy_eV": {"r²SCAN+rVV10": -3.15, "rev-vdW-DF2": -2.7, "optB88-vdW": -2.62, "spread": "0.53 eV (17%)"}, "vibrations": "calculated", "desorption": {"log10_prefactor_per_second_at_250_C": 18.1, "log10_rate_constant_per_second": {"r²SCAN+rVV10": [-20.3, -13.0, -8.0], "rev-vdW-DF2": [-15.0, -8.6, -4.3], "optB88-vdW": [-14.0, -7.9, -3.7], "spread": [6.3, 5.1, 4.3]}}}, "fastest_reaction_by_r²SCAN+rVV10_at_250_C": {"equation": "Ru(EtCp)₂ → C₁₄H₁₇Ru* + H*, by C–H scission", "doubts": ["Its top is the highest structure on the lowest way through all that DFT's search calculated, and may be no true saddle.", "Some of these results are doubtful; see the notes after them."], "sort": "scission of one of its C–H bonds", "lengths_at_its_top_Å": {"C–H, parting": 1.44}, "bader_charge_of_the_gas's_atoms_at_its_end_e": -0.59, "reaction_energy_eV": {"r²SCAN+rVV10": -3.94, "rev-vdW-DF2": -3.44, "optB88-vdW": -3.31, "spread": "0.63 eV (16%)"}, "vibrations": "calculated", "log10_prefactor_per_second_at_250_C": 13.0, "notes_on_the_results": {"doubts": ["An approximate top stands in for its transition state, so its rate is rough.", "On its path the molecule comes near its periodic image, so the values include that contact."]}}, "other_reactions": [{"equation": "Ru(EtCp)₂ → Ru(EtCp)* + EtCp*", "no_result": "DFT followed it, but its top, its product or its rate was unsound, so its values are left out. As calculated it wasn't clearly faster than those that are given, though it might be."}], "notes_on_the_results": {"doubts": ["The bound molecule comes within 2.3 Å of its periodic image, so its energy includes that contact.", "The bound molecule has a bond far longer than in the gas (Ru–C, by 114%), so it's only loosely called whole. Its binding, and the barriers that count from it, are those of a molecule that has already opened or partly come apart."]}}, "Si₂N₂O": {"cell": "1.18 nm², 115 atoms before the gas, 1×1 k-points and 540 eV", "whole_molecule": {"held_by": "no bond or hydrogen bond, going by distances", "shortest_distances_Å": {"its Ru to the face's H": 2.87}, "bader_charge_of_the_bound_molecule_e": 0.04, "binding_energy_eV": {"r²SCAN+rVV10": -0.97, "rev-vdW-DF2": -0.84, "optB88-vdW": -1.14, "HSE06-D3(BJ)": -1.05, "ωB97M-V": -1.05, "spread": "0.30 eV (31%)"}, "vibrations": "calculated", "desorption": {"log10_prefactor_per_second_at_250_C": 17.4, "log10_rate_constant_per_second": {"r²SCAN+rVV10": [7.3, 9.3, 10.6], "rev-vdW-DF2": [8.9, 10.5, 11.6], "optB88-vdW": [5.3, 7.6, 9.2], "HSE06-D3(BJ)": [6.3, 8.5, 9.9], "ωB97M-V": [6.3, 8.4, 9.9], "spread": [3.6, 2.9, 2.4]}}}, "fastest_reaction_by_r²SCAN+rVV10_at_250_C": {"equation": "N–H* + Ru(EtCp)₂ → N–Ru(EtCp)* + EtCpH", "doubts": ["Its rate, and any one energy for its whole equation, let the by-product leave as the product takes its settled form, which has more bonds to the face. No barrier to that was searched for, so the rate is an upper limit."], "sort": "exchange of its EtCp with the face's N–H", "lengths_at_its_top_Å": {"N–H, parting": 1.38, "H–C, forming": 1.33, "Ru–N, forming": 2.16}, "reaction_energy_with_the_by_product_in_the_gas_eV": {"r²SCAN+rVV10": 2.08, "rev-vdW-DF2": 2.07, "optB88-vdW": 1.84, "HSE06-D3(BJ)": 2.08, "ωB97M-V": 2.13, "spread": "0.29 eV (14%)"}, "vibrations": "calculated and estimated", "log10_prefactor_per_second_at_250_C": 12.0}, "other_reactions": [{"equation": "O–H* + Ru(EtCp)₂ → O–Ru(EtCp)* + EtCpH", "doubts": ["Some of these results are doubtful; see the notes after them."], "r²SCAN+rVV10": {"reaction_energy_with_the_by_product_in_the_gas_eV": 2.13, "the_same_with_the_product_settled_to_a_lower_form_which_the_rates_do_not_use_eV": 2.03}, "notes_on_the_results": {"doubts": ["Its rate has the by-product leave before the product takes its settled form. If the two go together, the reaction may last more readily than its rate says, by up to 1.0 decades in r²SCAN+rVV10 at 250 °C."]}}]}}, "inhibitor_on_the_clean_surfaces": {"Ru(0001)": {"cell": "1.01 nm², 64 atoms before the gas, 3×3 k-points and 510 eV", "whole_molecule": {"held_by": "1 bond between its N and the face's Ru", "shortest_distances_Å": {"its N to the face's Ru": 2.35}, "its_most_stretched_bond": "Si–N, by 5%", "bader_charge_of_the_bound_molecule_e": 0.03, "binding_energy_eV": {"r²SCAN+rVV10": -1.45, "rev-vdW-DF2": -1.1, "optB88-vdW": -1.15, "spread": "0.35 eV (24%)"}, "vibrations": "calculated", "desorption": {"log10_prefactor_per_second_at_250_C": 18.7, "log10_rate_constant_per_second": {"r²SCAN+rVV10": [1.7, 5.0, 7.2], "rev-vdW-DF2": [5.9, 8.4, 10.0], "optB88-vdW": [5.3, 7.9, 9.6], "spread": [4.2, 3.4, 2.8]}}}, "fastest_reaction_by_r²SCAN+rVV10_at_250_C": {"equation": "SiMe₃(NMe₂) → C₅H₁₄NSi* + H*, by C–H scission", "doubts": ["Some of these results are doubtful; see the notes after them."], "sort": "scission of one of its C–H bonds", "lengths_at_its_top_Å": {"C–H, parting": 1.45}, "bader_charge_of_the_gas's_atoms_at_its_end_e": -0.6, "reaction_energy_eV": {"r²SCAN+rVV10": -2.25, "rev-vdW-DF2": -1.81, "optB88-vdW": -1.68, "spread": "0.57 eV (25%)"}, "vibrations": "calculated", "log10_prefactor_per_second_at_250_C": 12.0, "notes_on_the_results": {"doubts": ["Its reaction energy is that of a lower form of the product, to which no way was calculated."]}}, "other_reactions": [{"equation": "SiMe₃(NMe₂) → SiMe₃* + NMe₂*", "doubts": ["Some of these results are doubtful; see the notes after them."], "r²SCAN+rVV10": {"reaction_energy_eV": -2.14}, "notes_on_the_results": {"doubts": ["No path was found.", "On its path the molecule comes near its periodic image, so the values include that contact.", "Its reaction energy is that of a lower form of the product, to which no way was calculated."]}}]}, "Si₂N₂O": {"cell": "1.18 nm², 115 atoms before the gas, 1×1 k-points and 540 eV", "whole_molecule": {"held_by": "1 hydrogen bond between its N and the face's H", "shortest_distances_Å": {"its N to the face's H": 1.79}, "bader_charge_of_the_bound_molecule_e": 0.05, "binding_energy_eV": {"r²SCAN+rVV10": -0.81, "rev-vdW-DF2": -0.72, "optB88-vdW": -0.94, "HSE06-D3(BJ)": -0.86, "ωB97M-V": -0.83, "spread": "0.22 eV (27%)"}, "vibrations": "calculated", "desorption": {"log10_prefactor_per_second_at_250_C": 18.1, "log10_rate_constant_per_second": {"r²SCAN+rVV10": [9.7, 11.3, 12.4], "rev-vdW-DF2": [10.7, 12.1, 13.1], "optB88-vdW": [8.1, 10.0, 11.3], "HSE06-D3(BJ)": [9.1, 10.8, 12.0], "ωB97M-V": [9.4, 11.1, 12.2], "spread": [2.6, 2.1, 1.8]}}}, "fastest_reaction_by_r²SCAN+rVV10_at_250_C": {"equation": "O–H* + SiMe₃(NMe₂) → O–SiMe₃* + HNMe₂", "sort": "exchange of its NMe₂ with the face's O–H", "lengths_at_its_top_Å": {"O–H, parting": 1.66, "H–N, forming": 1.05, "Si–O, forming": 2.41}, "reaction_energy_with_the_by_product_in_the_gas_eV": {"r²SCAN+rVV10": -0.96, "rev-vdW-DF2": -0.88, "optB88-vdW": -1.01, "HSE06-D3(BJ)": -1.04, "ωB97M-V": -0.98, "spread": "0.16 eV (17%)"}, "desorption_barrier_of_the_by_product_eV": {"r²SCAN+rVV10": 0.36, "rev-vdW-DF2": 0.34, "optB88-vdW": 0.45, "HSE06-D3(BJ)": 0.4, "ωB97M-V": 0.38, "spread": "0.11 eV (31%)"}, "vibrations": "calculated", "log10_prefactor_per_second_at_250_C": 11.4}, "other_reactions": [{"equation": "N–H* + SiMe₃(NMe₂) → N–SiMe₃* + HNMe₂", "r²SCAN+rVV10": {"reaction_energy_with_the_by_product_in_the_gas_eV": -0.44}}]}}, "inhibitor_layers": {"Ru(0001)": {"form": "a layer of SiC₅H₁₄N from SiMe₃(NMe₂), held by C–Ru and N–Ru bonds (SiMe₃(NMe₂) → SiC₅H₁₄N* + ½ H₂)", "molecules_in_the_cell": 3, "molecules_per_nm2": 1.9, "height_Å": 5.4, "bonds_to_the_face": {"C–Ru": {"for_each_molecule": 3.0, "mean_Å": 2.33}, "N–Ru": {"for_each_molecule": 1.0, "mean_Å": 2.34}}, "share_of_the_face_hidden_from_above": 0.8, "widest_opening_from_above_Å": 1.8, "widest_opening_with_one_missing_Å": 7.6, "energy_of_adding_the_first_eV": {"r²SCAN+rVV10": -1.65, "rev-vdW-DF2": -1.35, "optB88-vdW": -1.29, "spread": "0.36 eV (22%)"}, "loss_by_heat": {"equation": "C₅H₁₄NSi* → CH₂* + C₄H₁₂NSi*", "doubts": ["Only the scission of one of each molecule's Si–C bonds was searched. Its other bonds may part far sooner.", "Some of these results are doubtful; see the notes after them."], "reaction_energy_eV": {"r²SCAN+rVV10": -0.73, "rev-vdW-DF2": -0.68, "optB88-vdW": -0.59, "spread": "0.14 eV (19%)"}, "vibrations": "calculated and estimated", "log10_rate_of_crossing_its_top_per_molecule_per_second": {"r²SCAN+rVV10": [10.1, 10.6, 11.0], "rev-vdW-DF2": [10.3, 10.8, 11.1], "optB88-vdW": [9.4, 10.1, 10.5], "spread": [0.9, 0.7, 0.6]}, "notes_on_the_results": {"doubts": ["By r²SCAN+rVV10 at 250 °C its product mostly falls back, so its rate of crossing is an upper limit on its decomposing by this path.", "Another proposed path, which might be lower, came to nothing in DFT.", "In C₅H₁₄NSi* → CH₂* + C₄H₁₂NSi* nothing was followed to the gas. Its products were reached by no joined path, and may still lie far above their lowest places. So the molecule may decompose nearly as fast as it crosses that top.", "Its reaction energy is that of a lower form of the product, to which no way was calculated."]}}, "loss_by_H₂": {"equation": "C₅H₁₄NSi* + H₂ → SiMe₃(NMe₂) + H*", "doubts": ["Some of these results are doubtful; see the notes after them."], "reaction_energy_with_the_by_product_in_the_gas_eV": {"r²SCAN+rVV10": 0.61, "rev-vdW-DF2": 0.45, "optB88-vdW": 0.54, "spread": "0.16 eV (26%)"}, "vibrations": "calculated", "log10_rate_per_molecule_per_second": {"r²SCAN+rVV10": [-1.6, 2.5, 4.5], "rev-vdW-DF2": [1.6, 3.6, 3.9], "optB88-vdW": [2.0, 3.4, 3.5], "spread": [3.6, 1.1, 1.0]}, "notes_on_the_results": {"doubts": ["Its path passes through a minimum at -1.14 eV in r²SCAN+rVV10, and its rate includes the wait there, with another state's vibrations standing in for that minimum's.", "This is of H₂'s binding. The face has rearranged under the bound molecule, in that 2 of its Ru–C and 1 of its Ru–H bonds parted. The binding includes that, and no barrier to it was searched for.", "This is of H₂'s binding. The bound molecule has a bond far longer than in the gas (H–H, by 31%), so it's only loosely called whole.", "The layer is crowded, in that its weakest molecule gains 0.4 eV less than a lone one in r²SCAN+rVV10. Any one molecule's loss can relieve that, so a fast loss may only thin the layer."]}}}, "Si₂N₂O": {"form": "a layer of SiC₃H₉ from SiMe₃(NMe₂), held by Si–O bonds, in place of some of the face's H (SiMe₃(NMe₂) + H* → SiC₃H₉* + C₂H₇N)", "molecules_in_the_cell": 3, "molecules_per_nm2": 2.5, "height_Å": 3.4, "bonds_to_the_face": {"Si–O": {"for_each_molecule": 1.0, "mean_Å": 1.66}}, "share_of_the_face_hidden_from_above": 0.76, "widest_opening_from_above_Å": 2.6, "widest_opening_with_one_missing_Å": 4.2, "face's_protons_left_in_the_cell": {"N–H": 8, "O–H": 1}, "energy_of_adding_the_first_eV": {"r²SCAN+rVV10": -1.01, "rev-vdW-DF2": -0.91, "optB88-vdW": -1.05, "HSE06-D3(BJ)": -1.07, "ωB97M-V": -1.03, "spread": "0.16 eV (16%)"}, "loss_by_heat": {"equation": "C₃H₉OSi* + H* → C₃H₁₀OSi", "doubts": ["Some of these results are doubtful; see the notes after them."], "reaction_energy_with_the_by_product_in_the_gas_eV": {"r²SCAN+rVV10": 3.98, "rev-vdW-DF2": 3.64, "optB88-vdW": 3.94, "HSE06-D3(BJ)": 4.03, "ωB97M-V": 4.1, "spread": "0.46 eV (12%)"}, "vibrations": "calculated and estimated", "log10_rate_per_molecule_per_second": {"r²SCAN+rVV10": [-31.1, -22.6, -16.8], "rev-vdW-DF2": [-27.0, -19.3, -14.0], "optB88-vdW": [-28.4, -20.4, -15.0], "HSE06-D3(BJ)": [-31.7, -23.1, -17.2], "ωB97M-V": [-31.3, -22.8, -16.9], "spread": [4.7, 3.8, 3.2]}, "notes_on_the_results": {"doubts": ["A constrained structure stands in for its transition state, so its rate is rough.", "The layer is crowded, in that its weakest molecule gains 0.5 eV less than a lone one in r²SCAN+rVV10. Any one molecule's loss can relieve that, so a fast loss may only thin the layer."]}}}}, "precursor_on_a_full_layer": {"Ru(0001)": {"note": "These take the layer as given, though r²SCAN+rVV10 doesn't show it to stay at 150 or 250 or 350 °C.", "cell": "1.57 nm², with 163 atoms in the slab and its layer, 2×2 k-points and a cutoff of 510 eV", "not_searched": ["The clean face's reaction Ru(EtCp)₂ → Ru(EtCp)* + EtCp* wasn't searched here."], "whole_molecule": {"held_by": "no bond or hydrogen bond, going by distances", "shortest_distances_Å": {"its H to an inhibitor's H": 2.06}, "height_of_its_Ru_above_the_undisturbed_layer's_highest_heavy_atom_Å": 2.9, "bader_charge_of_the_bound_molecule_e": -0.01, "binding_energy_eV": {"r²SCAN+rVV10": -0.63, "rev-vdW-DF2": -0.56, "optB88-vdW": -0.82, "spread": "0.26 eV (41%)"}, "vibrations": "estimated", "desorption": {"log10_rate_constant_per_second": {"r²SCAN+rVV10": [12.0, "at once", "at once"], "rev-vdW-DF2": [12.8, "at once", "at once"], "optB88-vdW": [9.8, 11.4, 12.5], "spread": [3.0, null, null]}}}, "fastest_reaction_by_r²SCAN+rVV10_at_250_C": {"equation": "Ru(EtCp)₂ → C₁₄H₁₇Ru* + H*, by C–H scission", "doubts": ["Some of these results are doubtful; see the notes after them."], "sort": "scission of one of its C–H bonds", "lengths_at_its_top_Å": {"C–H, parting": 1.51}, "reaction_energy_eV": {"r²SCAN+rVV10": -0.47, "rev-vdW-DF2": -0.14, "optB88-vdW": -0.47, "spread": "0.33 eV (70%)"}, "vibrations": "estimated", "log10_prefactor_per_second_at_250_C": 12.6, "notes_on_the_results": {"doubts": ["By r²SCAN+rVV10 at 250 °C its H could return within a second, so its rate holds only if that H is carried off.", "The search moved inhibitors by up to 2.6 Å across the face, and the energies include that. No barrier to those moves was calculated, so the layer may block more than this shows."]}}}, "Si₂N₂O": {"cell": "1.18 nm², with 151 atoms in the slab and its layer, 1×1 k-points and a cutoff of 540 eV", "whole_molecule": {"held_by": "no bond or hydrogen bond, going by distances", "shortest_distances_Å": {"its H to the face's N": 2.57}, "height_of_its_Ru_above_the_undisturbed_layer's_highest_heavy_atom_Å": 2.2, "bader_charge_of_the_bound_molecule_e": 0.01, "binding_energy_eV": {"r²SCAN+rVV10": -0.68, "rev-vdW-DF2": -0.59, "optB88-vdW": -0.88, "HSE06-D3(BJ)": -0.71, "ωB97M-V": -0.79, "spread": "0.29 eV (43%)"}, "vibrations": "estimated", "desorption": {"log10_prefactor_per_second_at_250_C": 18.2, "log10_rate_constant_per_second": {"r²SCAN+rVV10": [11.5, 12.8, "at once"], "rev-vdW-DF2": [12.5, "at once", "at once"], "optB88-vdW": [9.1, 10.9, 12.1], "HSE06-D3(BJ)": [11.1, 12.5, "at once"], "ωB97M-V": [10.2, 11.8, 12.8], "spread": [3.4, null, null]}}}}}, "precursor_on_a_layer_with_one_molecule_missing": {"Ru(0001)": {"note": "These take the layer as given, though r²SCAN+rVV10 doesn't show it to stay at 150 or 250 or 350 °C.", "cell": "1.57 nm², with 142 atoms in the slab and its layer, 2×2 k-points and a cutoff of 510 eV", "not_searched": ["No further reaction was searched, since in the learned potential the precursor reacts freely with the face itself."], "whole_molecule": {"held_by": "bonding of its Ru to the face's Ru, bonding of its H to the face's Ru and bonding of its C to the face's Ru", "shortest_distances_Å": {"its H to the face's Ru": 1.79, "its Ru to the face's Ru": 2.47}, "height_of_its_Ru_above_the_undisturbed_layer's_highest_heavy_atom_Å": -2.6, "bader_charge_of_the_bound_molecule_e": -0.33, "binding_energy_eV": {"r²SCAN+rVV10": -0.91, "rev-vdW-DF2": -0.58, "optB88-vdW": -0.83, "spread": "0.33 eV (36%)"}, "vibrations": "estimated", "desorption": {"log10_prefactor_per_second_at_250_C": 18.0, "log10_rate_constant_per_second": {"r²SCAN+rVV10": [6.7, 8.9, 10.3], "rev-vdW-DF2": [10.6, 12.0, 13.0], "optB88-vdW": [7.6, 9.6, 10.9], "spread": [3.9, 3.1, 2.7]}}}, "fastest_reaction_by_r²SCAN+rVV10_at_250_C": {"equation": "Ru(EtCp)₂ → C₁₄H₁₇Ru* + H*, by C–H scission", "doubts": ["Some of these results are doubtful; see the notes after them."], "sort": "scission of one of its C–H bonds", "lengths_at_its_top_Å": {"C–H, parting": 1.4}, "reaction_energy_eV": {"r²SCAN+rVV10": -1.36, "rev-vdW-DF2": -0.99, "optB88-vdW": -1.31, "spread": "0.37 eV (27%)"}, "vibrations": "estimated", "notes_on_the_results": {"doubts": ["By r²SCAN+rVV10 at 250 °C its H could return within a second, so its rate holds only if that H is carried off.", "Its saddle wasn't followed down to the reactants and the products."]}}}, "Si₂N₂O": {"cell": "1.18 nm², with 139 atoms in the slab and its layer, 1×1 k-points and a cutoff of 540 eV", "whole_molecule": {"held_by": "no bond or hydrogen bond, going by distances", "shortest_distances_Å": {"its H to an inhibitor's H": 2.14}, "height_of_its_Ru_above_the_undisturbed_layer's_highest_heavy_atom_Å": 1.0, "bader_charge_of_the_bound_molecule_e": 0.0, "binding_energy_eV": {"r²SCAN+rVV10": -0.78, "rev-vdW-DF2": -0.64, "optB88-vdW": -0.98, "HSE06-D3(BJ)": -0.81, "ωB97M-V": -0.91, "spread": "0.34 eV (44%)"}, "vibrations": "estimated", "desorption": {"log10_prefactor_per_second_at_250_C": 18.2, "log10_rate_constant_per_second": {"r²SCAN+rVV10": [10.3, 11.8, 12.8], "rev-vdW-DF2": [11.9, "at once", "at once"], "optB88-vdW": [7.9, 9.9, 11.2], "HSE06-D3(BJ)": [9.9, 11.5, 12.6], "ωB97M-V": [8.7, 10.5, 11.7], "spread": [4.0, null, null]}}}, "fastest_reaction_by_r²SCAN+rVV10_at_250_C": {"equation": "N–H* + Ru(EtCp)₂ → N–Ru(EtCp)* + EtCpH", "sort": "exchange of its EtCp with the face's N–H", "lengths_at_its_top_Å": {"N–H, parting": 1.41, "H–C, forming": 1.29, "Ru–N, forming": 2.12}, "reaction_energy_with_the_by_product_in_the_gas_eV": {"r²SCAN+rVV10": 2.51, "rev-vdW-DF2": 2.5, "optB88-vdW": 2.22, "HSE06-D3(BJ)": 2.54, "ωB97M-V": 2.57, "spread": "0.35 eV (14%)"}, "desorption_barrier_of_the_by_product_eV": {"r²SCAN+rVV10": 0.85, "rev-vdW-DF2": 0.75, "optB88-vdW": 0.91, "HSE06-D3(BJ)": 0.69, "ωB97M-V": 0.8, "spread": "0.22 eV (26%)"}, "vibrations": "estimated", "log10_prefactor_per_second_at_250_C": 12.9}, "other_reactions": [{"equation": "O–H* + Ru(EtCp)₂ → O–Ru(EtCp)* + EtCpH", "r²SCAN+rVV10": {"reaction_energy_with_the_by_product_in_the_gas_eV": 2.05}}]}}, "comparison": {"about": "These are calculated steps on ideal slabs, and no forecast of whether or where a film grows, even where the methods agree. A rule that we built on such steps called 22 of 50 published cases of selective deposition rightly (44%), where always saying “no selectivity” gets 25. What follows comes from the same states as the rates above. The precursor's uptake is how often an empty site gains it for at least a second. Where the bound molecule stays that long, every collision is assumed to count, less any that a calculated saddle before that state turns back. Otherwise it's the collisions times the chance of its likeliest reaction that leaves its central atom there. It has a range where a product can fall back or carry that atom off, or where the whole molecule, if it ignored its neighbours, would fill most sites but leaves within a second, as the further step that uses that state up takes a second or no time. Where r²SCAN+rVV10 has a by-product leave within that second, its calculated exit is the further step, and gives no range. By our own criterion the inhibitor stays where a lone molecule takes the layer's form within 100 s at 100 Pa, and then can't return to the gas within a second. A form that loses an H to a metal, or an acidic one to a bare metallic nitride's N or a metal's adsorbed O (whose hop to the metal is assumed), stays instead unless it's over 0.2 eV uphill in free energy, with that H adsorbed or gone as H₂ at 0.1 Pa, and always where we lack the H's energy. The layer is then taken to be complete, unless heat removes one of its molecules, or takes one over the top of a scission on a metal (other than a β hydrogen's), within a second, which may only thin it, and the precursor then has no rate. Nor has it where a form that wouldn't last crosses such a top, or loses one of two fragments other than H, sooner than it returns to the gas. Otherwise, where no form stays the surface is taken to be clean, though a few molecules may still break there, and where only another form does, whose layer wasn't calculated, the precursor has no rate. A layer is full by our own cut-off on what a further molecule gains, and a missing molecule's site is as it was before the inhibitor came. Further bonds, cross-links and reactions of a molecule's leftover ligands are left out, and only a few sorts of loss were searched. A form that has given off a by-product is assumed not to return, though on a hydroxylated oxide it might, by taking a neighbouring OH's proton.", "the_inhibitor's_fate": {"Ru(0001)": {"note": "These leave out a possible way of decomposing, which wasn't searched.", "r²SCAN+rVV10": ["thins or decomposes", "thins or decomposes", "thins or decomposes"], "rev-vdW-DF2": ["thins or decomposes", "thins or decomposes", "thins or decomposes"], "optB88-vdW": ["thins or decomposes", "thins or decomposes", "thins or decomposes"]}, "Si₂N₂O": {"r²SCAN+rVV10": ["stays", "stays", "stays"], "rev-vdW-DF2": ["stays", "stays", "stays"], "optB88-vdW": ["stays", "stays", "stays"], "HSE06-D3(BJ)": ["stays", "stays", "stays"], "ωB97M-V": ["stays", "stays", "stays"]}}, "log10_of_the_precursor's_uptake_on_Ru(0001)_over_that_on_Si₂N₂O": {"without the inhibitor": {"r²SCAN+rVV10": [23.9, 19.2, 16.1], "rev-vdW-DF2": [23.8, 19.1, 16.1], "optB88-vdW": [20.8, 16.7, 14.0], "spread": [3.1, 2.5, 2.1]}}, "at_250_C": {"the inhibitor": "By r²SCAN+rVV10, on Ru(0001) the inhibitor thins or decomposes, and on Si₂N₂O it stays. On Ru(0001) heat breaks up a better-held molecule of the layer in very roughly 10^-11 s (C₅H₁₄NSi* → CH₂* + C₄H₁₂NSi*, -0.7 eV), though its fragments may rejoin. What that leaves can differ from the calculated gap. On Ru(0001) H₂ removes a better-held molecule of the layer in about 10^-3 s (C₅H₁₄NSi* + H₂ → SiMe₃(NMe₂) + H*, +0.6 eV), which may only thin it, as it's crowded. What that leaves can differ from the calculated gap. On Si₂N₂O no rate is given for the layer's loss by H₂.", "without the inhibitor": "By r²SCAN+rVV10, on Ru(0001) the precursor binds by 3.2 eV and stays, and is assumed to be taken up at every collision, which is an upper limit, as any barrier on its way in is left out. On Ru(0001) its bound state already has a bond far longer than in the gas, and so is partly reacted. On Si₂N₂O the precursor is taken up by reacting (N–H* + Ru(EtCp)₂ → N–Ru(EtCp)* + EtCpH), at under 10^-10 s⁻¹. On Si₂N₂O part of that reaction's way has no calculated top, so the rate may be too high. Its calculated uptake is at least tenfold faster on Ru(0001) by all 3 methods."}}}